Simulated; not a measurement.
{"film": "amorphous In–Ga–Zn oxide (In:Ga:Zn = 4:1:1)", "defect": "one H in an oxygen vacancy", "method": "Plane-wave PAW DFT in VASP 6.6.1, with the potentials In_d, Ga_d_GW, Zn, O and H, at 450 eV, in a periodic amorphous cell of about 72 metal atoms, made self-consistent at the one k-point (¼, ¼, ¼). Each run begins with a rough one in PBEsol, which in a charged cell gives a BRMIX warning, as it starts from neutral atoms. Every run is a single point at a structure that r²SCAN relaxed in our DFT code, in a cell that a learned potential had quenched. A defect's structure is a minimum from a search about one site. It needn't be the lowest there, nor its charge the stable one. The cell has one defect for about 100 O, and a uniform background cancels any charge. Its O are matched to the perfect film's by the least movement, which also names any vacant site, and a distance from the defect is from the nearest of that site and its H. r²SCAN and LAK are meta-GGAs, and HSE06 is a screened hybrid. A hyperfine coupling, as ESR or ENDOR sees it, is between the cell's one unpaired electron and a nucleus, with the atoms at rest, scalar relativity and no spin–orbit coupling. It has an isotropic (Fermi contact) part and a dipolar one, and its principal values include both. The core's polarisation is included for O, and left out for the metals. The nuclear g-factors are 5.586 for ¹H, −0.758 for ¹⁷O, 1.231 for ¹¹⁵In, 1.344 for ⁶⁹Ga and 0.350 for ⁶⁷Zn, from PySCF's table. An atom's spin is that within its own sphere, so the atoms' spins add up to less than one, and H's small sphere holds only about 37% of a neutral H atom's. The spread is the share of the atoms over which the spin lies, by the participation ratio of their spins' sizes. The pattern's standard deviation is that in field of all the ESR lines together, resolved splittings included, from the couplings of all the cell's In, Ga and H, taken as those isotopes, over all directions, at a g of 2 and in a much greater field. It isn't one line's width, and where one nucleus gives most of it, ESR may see separate lines. In, Ga and Zn count as bonded to O within 2.65, 2.35 and 2.5 Å, and to H within 2.45, 2.2 and 2.25, and H to O within 1.3.", "film's_making": "The film is modelled by 7 cubic, periodic and stoichiometric cells of 174 atoms, with no surface and no hydrogen of their own. A learned potential cooled each from a melt, at 10 K/ps from 1,900 to 700 K, at no pressure. 1 more of this film's cells was dropped for beginning to crystallise. r²SCAN relaxed the cells to zero pressure, though a cube keeps a shear stress of about 1 GPa, and aged them: it put a vacancy (neutral, and +2) or a proton at each O, or a hydride beside each metal atom, relaxed, undid that and relaxed again, and kept any form that was over 0.04 eV lower with no O–O or metal–metal bond. A wider search can still find lower ones. A sputtered or ALD film isn't made so, and its structure may differ.", "known_errors": "Such a form is almost never the stable one, and many sites have none. Of about 2,100, 99% lay over the mean of the two neighbouring charges in HSE06, and a neutral H atom by 1.7 to 3.2 eV. In eight small radicals in r²SCAN, each element's largest principal values were on average within 3% of those of PySCF with all electrons. In another, whose spin lies in a p orbital of O, r²SCAN's isotropic part there was 50% too large, and HSE06's 4%. At a Zn with spin in its d shell, the core's term that is left out can exceed the isotropic coupling. In six defects' cells in r²SCAN, four k-points moved the largest isotropic coupling by at most 3%, though in three the gap closed, so a larger cell, which wasn't tried, might not hold the electron so. LAK's and HSE06's values are at r²SCAN's structure, and would differ at their own. No second code has repeated a film.", "lab_check": "Against the largest principal values at ten nuclei, of interstitial Zn in ZnSe, H in CaF₂, muonium in MgO and the radicals ZnH, GaO and InO, HSE06's median miss was 5%, with eight within 30%, which passes our bars of 15% and three quarters. r²SCAN's was 5%, and LAK's 6%. But the only Ga and In among them, in GaO and InO, were 46 and 68% too small in HSE06, 30 and 44% in r²SCAN, and 10 and 12% in LAK. We found no measured coupling of a vacancy, or in a film.", "series": "Hyperfine couplings: single H atoms in oxygen vacancies in amorphous In–Ga–Zn oxide (In:Ga:Zn = 4:1:1)", "cell": {"name": "cell 3, site 165", "atoms_with_no_defect": "In48 Ga12 Zn12 O102", "side_Å": 13.18, "film's_density_g/cm³": 6.37}, "charge": "0", "hydrogen_is": "H on metal", "metals_about_the_vacant_site_in_the_perfect_film": "In3Ga", "atoms_within_4_Å_of_the_defect_or_described_below,_by_their_numbers_in_this_cell,_xyz_in_Å": "the vacant site: -1.90 -3.09 -1.71; H 173: 0.00 0.00 0.00; In 2: -2.68 -2.05 -2.94; In 15: 1.22 -1.30 0.51; In 12: -0.06 -3.43 -1.45; In 38: -0.74 1.06 1.40; O 143: -1.45 -0.60 -1.75; O 137: 0.95 -0.02 2.27; O 82: 1.09 1.41 -1.75; In 21: -2.46 -1.94 0.44; O 156: -3.74 -1.44 -1.13; O 144: -0.53 -2.69 0.54; Ga 53: -0.30 0.53 -2.64; O 88: -2.57 -0.02 1.11; O 139: -4.58 -3.36 -2.74; O 159: -2.88 -5.50 -0.48; O 140: 0.83 2.59 0.99; O 154: 2.90 0.09 0.27; O 107: -1.80 2.30 0.01; O 152: 0.38 -3.64 -3.47; Zn 65: -2.76 0.71 -0.99; O 130: 1.67 -2.15 -1.41; Ga 57: 2.31 1.45 1.44; O 97: -2.75 -3.69 -4.68; In 44: -0.20 3.09 -1.12; In 11: -1.06 -4.91 -4.34; In 13: -4.68 -4.98 -1.38; O 117: 0.63 -5.01 -0.32; O 135: -0.76 -6.40 -2.77; O 95: -3.43 -3.37 1.60; In 43: 3.08 0.92 -1.78; O 131: -1.29 2.10 -2.75; O 167: -3.36 -0.77 -4.36; Ga 50: -4.45 -4.44 -4.29; O 103: -4.03 -5.99 -3.17; Ga 49: -3.06 -5.19 1.35; O 122: 2.11 -2.79 1.73; O 126: -1.54 1.71 3.22; O 100: 0.24 -0.60 -3.93; In 30: -2.83 -4.77 6.33", "about_this_form": ["In r²SCAN this form's highest filled level lies over the conduction edge or within 0.3 eV of it, so in a larger cell the band may take its electrons."], "electrons": "one more than O²⁻, OH⁻, H⁻ and H₂ need", "spin's_spread": {"r²SCAN": 0.059, "LAK": 0.055, "HSE06": 0.049}, "atom_with_the_most_spin_in_its_sphere": {"r²SCAN": "In 12", "LAK": "In 12", "HSE06": "In 12"}, "nuclei,_which_are_any_H_and_the_atoms_with_the_most_spin_or_contact_density": [{"nucleus": "¹H of atom 173", "neighbours_(and_how_many_O_each_metal_has)": "In at 1.86 Å (5 O), In at 1.90 Å (5 O); nearest O at 2.35 and 2.46 Å", "spin_in_s,_p_and_d": {"r²SCAN": "0.005 0.000 0.000", "LAK": "0.004 0.000 0.000", "HSE06": "0.004 0.000 0.000"}, "isotropic_coupling_MHz": {"r²SCAN": 17.8, "LAK": 14.0, "HSE06": 13.7}, "principal_values_MHz": {"r²SCAN": [16.6, 17.2, 19.5], "LAK": [12.8, 13.5, 15.8], "HSE06": [12.4, 13.0, 15.5]}}, {"nucleus": "¹¹⁵In of atom 12", "neighbours": "O at 2.07, 2.08, 2.15 and 2.18 Å; nearest metal In at 3.16 Å", "from_the_defect_Å": 1.89, "in_the_perfect_film": "O at 2.04, 2.05, 2.11, 2.16 and 2.24 Å; nearest metal In at 3.13 Å", "moved_from_there_Å": 0.22, "spin_in_s,_p_and_d": {"r²SCAN": "0.057 0.048 0.011", "LAK": "0.060 0.054 0.009", "HSE06": "0.066 0.049 0.012"}, "isotropic_coupling_MHz": {"r²SCAN": 1748, "LAK": 1760, "HSE06": 1840}, "principal_values_MHz": {"r²SCAN": [1692, 1697, 1856], "LAK": [1697, 1702, 1881], "HSE06": [1779, 1784, 1957]}}, {"nucleus": "¹¹⁵In of atom 2", "neighbours": "O at 2.03, 2.19, 2.24, 2.31 and 2.39 Å; nearest metal Ga at 3.26 Å", "from_the_defect_Å": 1.79, "in_the_perfect_film": "O at 2.01, 2.05, 2.20, 2.23 and 2.24 Å; nearest metal Ga at 3.14 Å", "moved_from_there_Å": 0.33, "spin_in_s,_p_and_d": {"r²SCAN": "0.053 0.040 0.007", "LAK": "0.056 0.045 0.006", "HSE06": "0.061 0.041 0.008"}, "isotropic_coupling_MHz": {"r²SCAN": 1588, "LAK": 1517, "HSE06": 1711}, "principal_values_MHz": {"r²SCAN": [1541, 1546, 1677], "LAK": [1465, 1470, 1616], "HSE06": [1660, 1665, 1809]}}, {"nucleus": "¹⁷O of atom 152", "neighbours_(and_how_many_O_each_metal_has)": "In at 2.08 Å (4 O), In at 2.11 Å (6 O), Zn at 2.11 Å (4 O), In at 2.25 Å (6 O)", "from_the_defect_Å": 2.93, "in_the_perfect_film": "Zn at 2.08 Å (4 O), In at 2.09 Å (6 O), In at 2.11 Å (5 O), In at 2.21 Å (6 O)", "moved_from_there_Å": 0.07, "spin_in_s,_p_and_d": {"r²SCAN": "0.007 0.079 0.000", "LAK": "0.008 0.084 0.000", "HSE06": "0.008 0.079 0.000"}, "isotropic_coupling_MHz": {"r²SCAN": -65, "LAK": -70, "HSE06": -68}, "principal_values_MHz": {"r²SCAN": [-50, -50, -96], "LAK": [-54, -55, -100], "HSE06": [-52, -52, -100]}}, {"nucleus": "¹⁷O of atom 143", "neighbours_(and_how_many_O_each_metal_has)": "Ga at 1.85 Å (4 O), Zn at 2.00 Å (5 O), In at 2.24 Å (5 O)", "from_the_defect_Å": 2.35, "in_the_perfect_film": "Ga at 1.88 Å (4 O), In at 2.24 Å (6 O), In at 2.27 Å (6 O), In at 2.58 Å (6 O)", "moved_from_there_Å": 1.63, "spin_in_s,_p_and_d": {"r²SCAN": "0.007 0.060 0.000", "LAK": "0.007 0.062 0.000", "HSE06": "0.007 0.060 0.000"}, "isotropic_coupling_MHz": {"r²SCAN": -59.2, "LAK": -62.4, "HSE06": -62.1}, "principal_values_MHz": {"r²SCAN": [-47.5, -47.7, -82.4], "LAK": [-51.1, -51.3, -85.0], "HSE06": [-49.9, -50.3, -86.2]}}, {"nucleus": "¹¹⁵In of atom 30", "neighbours": "O at 2.04, 2.06, 2.20, 2.25, 2.43 and 2.45 Å; nearest metal Zn at 2.94 Å", "from_the_defect_Å": 5.48, "in_the_perfect_film": "O at 2.05, 2.09, 2.25, 2.28, 2.35, 2.40 and 2.55 Å; nearest metal Zn at 2.92 Å", "moved_from_there_Å": 0.03, "spin_in_s,_p_and_d": {"r²SCAN": "0.002 0.001 0.001", "LAK": "0.002 0.001 0.001", "HSE06": "0.002 0.001 0.001"}, "isotropic_coupling_MHz": {"r²SCAN": 58.5, "LAK": 44.4, "HSE06": 46.9}, "principal_values_MHz": {"r²SCAN": [56.7, 57.1, 61.7], "LAK": [42.6, 42.9, 47.8], "HSE06": [45.1, 45.4, 50.1]}}, {"nucleus": "¹¹⁵In of atom 21", "neighbours": "O at 2.03, 2.08, 2.08 and 2.08 Å; nearest metal Zn at 3.02 Å", "from_the_defect_Å": 2.51, "in_the_perfect_film": "O at 2.06, 2.14, 2.18, 2.22, 2.25 and 2.58 Å; nearest metal In at 3.26 Å", "moved_from_there_Å": 0.4, "spin_in_s,_p_and_d": {"r²SCAN": "0.002 -0.001 0.000", "LAK": "0.001 -0.002 0.000", "HSE06": "0.002 -0.001 0.000"}, "isotropic_coupling_MHz": {"r²SCAN": 55.4, "LAK": 27.4, "HSE06": 47.1}, "principal_values_MHz": {"r²SCAN": [53.7, 54.9, 57.6], "LAK": [25.2, 27.3, 29.6], "HSE06": [45.0, 46.3, 50.1]}}], "ESR_pattern's_standard_deviation_mT": {"whole": {"r²SCAN": 243.0, "LAK": 238.9, "HSE06": 258.3}, "without_the_nucleus_that_adds_most": {"r²SCAN": 163.7, "LAK": 156.1, "HSE06": 176.1}}, "run_times": ["r²SCAN single point with spin, and hyperfine couplings, in VASP (174 atoms): 3,196 s on 16 vCPUs (AMD EPYC).", "LAK single point with spin, and hyperfine couplings, in VASP (174 atoms): 2,955 s on 16 vCPUs (AMD EPYC).", "HSE06 single point with spin, and hyperfine couplings, in VASP (174 atoms): 3,012 s on 32 vCPUs (AMD EPYC)."]}